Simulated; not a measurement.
{"formula": "La2Pd2AsPO2", "space_group": "P4mm", "property": "phonon spectrum", "method": {"name": "harmonic phonons by finite displacements in r²SCAN", "program": "The DFT code for the forces and phonopy 4.13 for the dynamical matrices, with our own scripts for the force constants, their interpolation and the sums", "known_error": "In our tests on crystals that r²SCAN makes metals without moments, the entropy at 298 K was typically 2% from the measured one and at worst 13% too low (13 crystals), the highest optical frequency at Γ, without any longitudinal shift, typically 4% and at worst 14% (14), and the zone's boundary wasn't tested. Those tests had phonopy's usual interpolation, and not this one, which hasn't been tested against measurement. It's least sure for the softest sound waves, which it can make too stiff or too soft, and so for the displacements, above all in layers, chains or molecules."}, "notes": ["The force constants are from frozen waves at 6 distinct wavevectors, on a superlattice that is at least 8 Å across. One further wave was calculated apart, and the interpolation doesn't use it.", "The electrons are smeared by 0.15 eV, which weakens any anomaly that comes from the Fermi surface.", "On a superlattice under 10 Å across the displacements may be off by 5% or more, since it has few of the long waves on which they rest.", "The sums over the modes are given whether or not the crystal survives to each temperature, and leave out anharmonicity, thermal expansion and the electrons' part.", "The k-points can move a metal's low modes far: in our tests a denser mesh raised one by half in one metal, and made a large imaginary one real in another.", "An instability that the Fermi surface causes between the calculated wavevectors could be missed, as could a weak one to a uniform strain.", "The Debye temperature is that of a Debye spectrum with the same mean frequency, and can lie far from the usual one, which rests on the sound waves."], "values": {"has_imaginary_modes": false, "highest_frequency_cm-1": 486, "optical_frequencies_at_gamma_cm-1": [59, 59, 75, 75, 92, 110, 121, 121, 179, 191, 192, 192, 277, 280, 280, 292, 292, 302, 395, 395, 398], "frequencies_at_zone_boundary_cm-1": {"Z": [40, 40, 44, 44, 66, 70, 75, 75, 111, 121, 121, 185, 185, 192, 192, 273, 278, 278, 293, 293, 305, 395, 395, 395], "M": [56, 56, 72, 94, 107, 107, 108, 113, 126, 127, 176, 176, 178, 194, 194, 202, 269, 269, 278, 279, 287, 287, 486, 486], "A": [60, 60, 81, 104, 105, 105, 108, 113, 124, 126, 175, 175, 177, 195, 195, 202, 264, 264, 278, 279, 290, 290, 486, 486], "X": [66, 70, 73, 74, 84, 87, 100, 104, 118, 121, 173, 175, 185, 186, 188, 245, 272, 280, 314, 317, 345, 345, 431, 434], "R": [66, 71, 73, 73, 87, 92, 101, 104, 117, 120, 171, 174, 186, 188, 188, 250, 272, 286, 311, 312, 345, 345, 429, 433]}, "dispersion_cm-1": {"(ζ, 0, 0)": {"ζ = 0": [0, 0, 0, 59, 59, 75, 75, 92, 110, 121, 121, 179, 191, 192, 192, 277, 280, 280, 292, 292, 302, 395, 395, 398], "ζ = 1/8*": [21, 28, 50, 63, 68, 75, 81, 88, 111, 120, 132, 177, 188, 191, 193, 271, 279, 279, 290, 296, 322, 385, 392, 407], "ζ = 1/4*": [41, 48, 72, 77, 77, 81, 88, 94, 116, 117, 152, 173, 184, 189, 193, 260, 276, 278, 294, 308, 363, 366, 381, 424], "ζ = 3/8*": [60, 60, 72, 77, 80, 90, 96, 108, 112, 123, 168, 173, 183, 187, 191, 249, 273, 278, 301, 325, 338, 364, 407, 436], "ζ = 1/2": [66, 70, 73, 74, 84, 87, 100, 104, 118, 121, 173, 175, 185, 186, 188, 245, 272, 280, 314, 317, 345, 345, 431, 434]}, "(ζ, ζ, 0)": {"ζ = 0": [0, 0, 0, 59, 59, 75, 75, 92, 110, 121, 121, 179, 191, 192, 192, 277, 280, 280, 292, 292, 302, 395, 395, 398], "ζ = 1/8": [32, 40, 60, 62, 69, 74, 82, 88, 109, 125, 134, 176, 182, 189, 192, 259, 280, 280, 287, 301, 353, 366, 382, 427], "ζ = 1/4*": [49, 63, 69, 75, 87, 92, 107, 112, 117, 134, 162, 172, 178, 184, 192, 241, 257, 280, 282, 326, 341, 350, 406, 450], "ζ = 3/8*": [46, 61, 85, 89, 97, 104, 111, 112, 128, 132, 172, 178, 184, 185, 187, 212, 256, 277, 281, 301, 303, 309, 465, 477], "ζ = 1/2": [56, 56, 72, 94, 107, 107, 108, 113, 126, 127, 176, 176, 178, 194, 194, 202, 269, 269, 278, 279, 287, 287, 486, 486]}, "(0, 0, ζ)": {"ζ = 0": [0, 0, 0, 59, 59, 75, 75, 92, 110, 121, 121, 179, 191, 192, 192, 277, 280, 280, 292, 292, 302, 395, 395, 398], "ζ = 1/8*": [11, 11, 19, 58, 58, 75, 75, 90, 110, 121, 121, 179, 191, 192, 192, 276, 280, 280, 292, 292, 302, 395, 395, 398], "ζ = 1/4*": [22, 22, 37, 55, 55, 75, 75, 86, 110, 121, 121, 181, 189, 192, 192, 275, 279, 279, 293, 293, 303, 395, 395, 397], "ζ = 3/8*": [32, 32, 50, 50, 54, 75, 75, 79, 111, 121, 121, 183, 187, 192, 192, 273, 278, 278, 293, 293, 304, 395, 395, 396], "ζ = 1/2": [40, 40, 44, 44, 66, 70, 75, 75, 111, 121, 121, 185, 185, 192, 192, 273, 278, 278, 293, 293, 305, 395, 395, 395]}}, "density_of_states": {"bin_width_cm-1": 25, "percent_of_modes": [0, 2, 11, 13, 12, 4, 6, 14, 1, 2, 6, 9, 5, 4, 2, 2, 1, 3, 2, 1]}, "mean_frequency_cm-1": 196, "mean_frequency_by_element_cm-1": {"La": 127, "Pd": 112, "As": 153, "P": 245, "O": 347}, "debye_temperature_of_the_mean_frequency_K": 377, "widest_gap_cm-1": 7, "branch_groups": [{"branches": 15, "range_cm-1": [0, 195], "kinetic_energy_percent": {"La": 39, "Pd": 37, "As": 20}}, {"branches": 9, "range_cm-1": [202, 486], "kinetic_energy_percent": {"O": 65, "P": 29}}], "zero_point_energy_meV_per_atom": 36.5, "vibrational_free_energy_meV_per_atom": {"50 K": 36, "100 K": 32, "200 K": 14, "298 K": -15, "600 K": -144, "1000 K": -374}, "vibrational_entropy_J_per_K_mol_atoms": {"50 K": 3.9, "100 K": 11.2, "200 K": 23.5, "298 K": 32.2, "600 K": 48.7, "1000 K": 61.3}, "isochoric_heat_capacity_J_per_K_mol_atoms": {"50 K": 7.2, "100 K": 14.3, "200 K": 20.6, "298 K": 22.7, "600 K": 24.3, "1000 K": 24.7}, "isochoric_specific_heat_at_298_K_J_per_g_K": 0.289, "mean_on_site_force_constant_N_per_m": {"La": 156, "Pd": 100, "As": 116, "P": 119, "O": 119}, "rms_displacement_along_one_axis_at_298_K_Å": {"La": 0.077, "Pd": 0.101, "As": 0.094, "P": 0.099, "O": 0.085}, "rms_displacement_along_one_axis_at_0_K_Å": {"La": 0.034, "Pd": 0.042, "As": 0.043, "P": 0.053, "O": 0.058}, "rms_displacement_by_axis_at_298_K_Å": {"La": {"c": 0.081, "perpendicular to c": 0.075}, "Pd": {"c": 0.115, "perpendicular to c": 0.092}, "As": {"c": 0.101, "perpendicular to c": 0.09}, "P": {"c": 0.109, "perpendicular to c": 0.094}, "O": {"c": 0.096, "perpendicular to c": 0.08}}}, "structure": {"cell": {"a": 4.196, "c": 8.33}, "sites": [["La", "1a", 0, 0, 0], ["La", "1b", 0.5, 0.5, 0.2798], ["Pd", "2c", 0.5, 0, 0.6496], ["As", "1a", 0, 0, 0.4854], ["P", "1b", 0.5, 0.5, 0.7855], ["O", "2c", 0.5, 0, 0.14]], "relaxed_in": "r²SCAN", "starting_structure": "a calculated one from the Open Quantum Materials Database"}, "ground_state": {"method": "r²SCAN", "program": "dft", "energy_above_hull_meV_per_atom": 8, "magnetic_order": "none"}, "notes_on_the_results": {"notes": ["For the interpolation, each force constant is shared among its pair's periodic images, with weights that fall as the seventh power of their distance, and the shares are then adjusted to meet Born and Huang's conditions of rotational invariance and zero stress. That leaves the modes at the superlattice's own wavevectors as they were calculated.", "Calculated apart, the lowest mode is 32 cm⁻¹ at q = (1/8, 1/8, 0), where the interpolation gives 28. Wavevectors q are in the reciprocal axes of the conventional cell.", "The zone's boundary is listed only where a wave doubles the cell. The softest mode there has 46% of its kinetic energy on La, 33% on Pd and 14% on As, and moves the atoms mostly perpendicular to c.", "The dispersion's lines are in the reciprocal axes of the conventional cell, and run from Γ up to the wave that doubles the primitive cell. A point with * is interpolated, which is least sure for the lowest branches, and can make a real mode imaginary, or an imaginary one real. On a superlattice under 10 Å across, a low mode with * can be off by half or more, as one was in our test of HfVGe."]}, "run_times": {"this_property": ["r²SCAN single point (8 atoms, 576 k-points): 27 s on 4 vCPUs (AMD EPYC).", "r²SCAN single point, 50 runs: from 19 s (8 atoms, 576 k-points) to 8.0 min (64 atoms, 84 k-points) on 16 vCPUs, summing to 59 min.", "phonopy, phonon spectrum and thermal properties from given force constants (8 atoms): 2 s on 4 vCPUs (AMD EPYC).", "phonopy, phonon spectrum and thermal properties from given force constants (8 atoms): 1 s on 1 vCPU (Intel Xeon).", "phonopy, phonon density of states from given force constants (8 atoms): 1 s on 1 vCPU (Intel Xeon).", "phonopy, phonon dispersion from given force constants (8 atoms): 1 s on 1 vCPU (Intel Xeon).", "Together these used 16 vCPU-hours."]}}